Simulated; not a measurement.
{"formula": "Ti2PtGa3", "space_group": "P6_3/mmc", "property": "relaxed structure and formation energy", "method": {"name": "r²SCAN", "program": "dft", "known_error": "On alloys and other crystals with few anions or none in our tests, it missed measured formation enthalpies by 0.05 eV per atom and volumes by 1.5% on average. Its competing phases and elements may have used any of our builds. Put on one zero, their energies agreed within 0.13 meV per atom in nine of ten, but about one magnetic run in fifty ended in another state."}, "notes": ["A learned potential took the relaxation's first steps, and DFT finished it. No distortion of lower symmetry was looked for, except any that an order of spins or orbitals brings, so the crystal may be unstable against one.", "The values with spin–orbit coupling rest on a further run, with no atom moved and the spins started along c. All the others leave it out.", "The hull is built from a list of measured and predicted phases of these elements, in the same method. Most of those were relaxed by a learned potential and then loosely by DFT, which in a few left the potential's cell as it was.", "In our tests the cohesive energies of 22 transition metals missed by 0.4 eV per atom on average, and a compound carries its elements' errors in proportion.", "The states at the Fermi level are averaged over about 0.1 eV.", "The formation energy is relative to ω-Ti (lower in r²SCAN than its usual form), fcc Pt and α-Ga.", "Our list of phases has no other structure of this formula, so none was compared.", "r²SCAN can give a metal moments that are too large, or that the real one lacks, and can choose the wrong order."], "caution": "Some of these results are doubtful; see the notes after them.", "values": {"formation_energy_eV_per_atom": -0.629, "energy_above_hull_meV_per_atom": 67, "cohesive_energy_eV_per_atom": 4.56, "band_gap_eV": 0.0, "states_at_fermi_level_per_eV_per_atom": 0.35, "unenhanced_sommerfeld_coefficient_mJ_per_K2_per_mol_of_atoms": 0.83, "density_g_per_cm3": 8.94, "volume_Å3_per_atom": 15.47, "magnetic_order": "antiferromagnetic", "kind_of_order_is_decided_in_this_method": false, "net_moment_μB_per_formula_unit": 0.0, "formation_energy_with_spin_orbit_eV_per_atom": -0.624, "band_gap_with_spin_orbit_eV": 0.0, "states_at_fermi_level_with_spin_orbit_per_eV_per_atom": 0.36, "dimensions_of_bonding": 3, "is_polar": false, "nearest_neighbours_Å": {"Ga–Ga": 2.47, "Pt–Ga": 2.55, "Ti–Ti": 2.92}, "neighbours": {"Ti": "4 Ti (1 at 2.92 and 3 at 3.18 Å), 9 Ga at 2.96 Å and 3 Pt at 3.02 Å", "Pt": "6 Ga at 2.55 Å and 6 Ti at 3.02 Å [icosahedron]", "Ga": "4 Ga (2 at 2.47 and 2 at 2.67 Å), 2 Pt at 2.55 Å and 6 Ti at 2.96 Å [icosahedron]"}, "lowest_mixture_of_other_formulas": [{"formula": "TiGa2", "space_group": "I4_1/amd", "share_of_atoms": 0.5, "formation_energy_eV_per_atom": -0.483, "structure_is_from": "the Materials Project"}, {"formula": "TiPtGa", "space_group": "P-62c", "share_of_atoms": 0.5, "formation_energy_eV_per_atom": -0.909, "structure_is_by_analogy": true}], "energy_above_that_mixture_meV_per_atom": 67}, "structure": {"cell": {"a": 5.145, "c": 8.097}, "sites": [["Ti", "4f", "1/3", "2/3", 0.0698], ["Pt", "2a", 0, 0, 0], ["Ga", "6h", 0.8269, 0.6538, 0.25]], "relaxed_in": "r²SCAN", "before_relaxation": {"source": "a calculated one from the Alexandria database", "space_group": "P6_3/mmc", "cell": {"a": 5.171, "c": 8.149}, "sites": [["Ti", "4f", "1/3", "2/3", 0.0722], ["Pt", "2a", 0, 0, 0], ["Ga", "6h", 0.8268, 0.6536, 0.25]]}}, "notes_on_the_results": {"notes": ["The magnetic order is undecided, since the lowest states are too close to rank with confidence.", "In its magnetic order, a distortion strains the crystal by up to 0.3% and shifts atoms by up to 0.03 Å, which is averaged out in the structure that is given."]}, "run_times": {"relaxation_and_ground_state": ["The learned potential PET-MAD, first guess at the structure, which DFT may not use (12 atoms): 11 s on 4 vCPUs (Intel Xeon).", "r²SCAN single point, 3 runs (12 atoms): from 10 s (320 k-points, light settings) to 24 s (320 k-points, spin-polarised, light settings) on 4 vCPUs (Intel Xeon), summing to 50 s.", "r²SCAN single point, 10 runs (spin-polarised): from 10 s (12 atoms, 320 k-points, light settings) to 74 s (48 atoms, 80 k-points, light settings) on 16 vCPUs, summing to 5.7 min.", "r²SCAN relaxation, 2 runs (spin-polarised): 22 s (12 atoms, 245 k-points, 8 steps) and 43 s (24 atoms, 108 k-points, 5 steps) on 16 vCPUs (Intel Xeon).", "r²SCAN single point, 2 runs (12 atoms, 320 k-points, spin-polarised, light settings): 2.4 to 3.1 min each on 4 vCPUs (Intel Xeon).", "r²SCAN single point with band energies (24 atoms, 300 k-points, bands at 135 k-points, spin-polarised): 1.7 min on 16 vCPUs (Intel Xeon).", "r²SCAN single point with density of states (24 atoms, 54 k-points, 432-point k-mesh for the density of states, spin-polarised): 46 s on 16 vCPUs (Intel Xeon).", "r²SCAN+SOC single point with density of states (24 atoms, 54 k-points, 432-point k-mesh for the density of states): 3.0 min on 16 vCPUs (Intel Xeon).", "Together these used 3.7 vCPU-hours."]}}